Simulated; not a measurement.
{"molecule": "YPhCl2", "what": "The cross section and rate for the ionisation of dichloro(phenyl)yttrium by electrons, with its polarisability, in the gas", "formula": "C6H5Cl2Y", "ligands": {"Ph": "phenyl"}, "about": "Each species is calculated as one molecule in vacuum, in its lowest form found. Molecules are chosen to fill series, and some have never been made.", "note": "YPhCl2 has 1 further Y–C contact at a bonding distance (2.65 Å) and 1 further Y–H contact at a bonding distance (2.36 Å).", "series": ["The ions of MPhCl2, in the gas", "The ions of YCl2X, in the gas"], "method": {"structure": "The lowest form found of the neutral, a singlet, from starts that the learned potential OrbMol-v2 proposed. It was relaxed in ωB97X-D3(BJ), in PySCF.", "cross_section": "The binary-encounter-Bethe (BEB) model of Kim and Rudd (Phys. Rev. A 50, 3954), a formula with no fitted constant, on the binding and kinetic energies of Hartree–Fock orbitals from PySCF 2.15.1. Those are in def2-TZVP. The level with the largest share (99%) of the orbital that ωB97X-D3(BJ)'s ion lacks is moved to ωB97M-V's vertical ionisation energy, as is any that lies above that, and the others keep Hartree–Fock's energies, which are often too deep. The rates depend strongly on those levels, so they're rougher than the peak. It's the total over all the ions that a collision gives, but leaves out excitation followed by autoionisation. Orbitals of like energies are listed together. Atoms beyond Ne have that basis uncontracted, and SBKJC core potentials, after Huo and Kim (Chem. Phys. Lett. 319, 576). Ionisation from those cores is left out.", "on_G₀W₀'s_levels": "The same sum, on ωB97X-D3(BJ)'s orbitals in that basis, with their binding energies from PySCF's G₀W₀ (density-fitted, by analytic continuation), and with no level moved. Each estimates a band of the photoelectron spectrum, without spin–orbit coupling, though beyond about 20 eV a real band often breaks up into satellites. Levels that DFT puts deeper than 40 eV only keep DFT's energies, and are marked so. A level's make-up is Löwdin's, in the free atoms' orbitals.", "dipole_and_polarisability": "ωB97M-V without its VV10 term, in PySCF, with all electrons in x2c-TZVPPall and diffuse functions. The polarisability is the electronic part alone, from the dipole in small static fields."}, "checks_against_measurements": ["On 1 measured peak cross section of a transition metal's compound, BEB on Hartree–Fock's levels is off by 0.30 Å² (2.0%), but that is too few to judge. BEB on G₀W₀'s levels is off by 9.7%.", "The rates, and the cross sections away from the peak, aren't checked.", "On 23 measured first photoelectron bands of transition metals' compounds (mostly closed shells), G₀W₀ is off by a mean of 0.25 eV (2.6%) and at most 0.7 eV, which passes the limit of 5% that was set beforehand. Their deeper levels aren't checked.", "On 16 measured polarisabilities (of hydrides, halides, three metallocenes and OsO4), ωB97M-V is off by a mean of 0.31 Å³ (3.6%), which passes the limit of 6% that was set beforehand, as do its trends. It had no case like this one, so this counts as unchecked."], "vertical_ionisation_energy_eV": {"ωB97M-V": 9.34, "PBE0-D3(BJ)": 9.1, "r²SCAN-D4": 8.9, "B2GP-PLYP-D3(BJ)": 9.27, "CCSD(T)": 9.3}, "Hartree–Fock_orbitals_[binding_eV,kinetic_eV,electrons]": [[9.4, 27.4, 2], [9.8, 27.6, 2], [10.7, 36.7, 2, "moved to the ionisation energy"], [12.1, 22.2, 4], [12.3, 21.8, 4], [12.7, 25.0, 2], [13.2, 23.7, 2], [13.9, 37.1, 2], [14.1, 23.5, 2], [15.2, 35.0, 2], [16.4, 32.3, 2], [17.3, 39.2, 2], [17.6, 33.6, 2], [19.4, 26.6, 2], [22.6, 38.8, 4], [27.8, 41.6, 4], [28.2, 16.9, 4], [31.6, 39.2, 2], [36.8, 35.3, 6], [61.9, 24.3, 2], [306.1, 435.9, 12]], "BEB_cross_section_Å²": {"10 eV": 0.214, "12 eV": 1.16, "15 eV": 4.03, "20 eV": 9.11, "30 eV": 15.9, "50 eV": 21.5, "70 eV": 22.6, "100 eV": 21.8, "200 eV": 17.1, "500 eV": 9.92, "1000 eV": 5.99}, "its_peak": {"eV": 72, "Å²": 22.6}, "BEB_rate_coefficient_for_Maxwellian_electrons_m³_per_s": {"kT = 2 eV": {"value": 6.9e-16, "with_the_methods'_highest_and_lowest_ionisation_energies": [6.9e-16, 7.5e-16]}, "kT = 3 eV": {"value": 5.3e-15, "with_the_methods'_highest_and_lowest_ionisation_energies": [5.3e-15, 5.6e-15]}, "kT = 5 eV": {"value": 3.3e-14, "with_the_methods'_highest_and_lowest_ionisation_energies": [3.3e-14, 3.4e-14]}, "kT = 10 eV": {"value": 1.6e-13, "with_the_methods'_highest_and_lowest_ionisation_energies": [1.6e-13, 1.7e-13]}}, "on_G₀W₀'s_levels": {"G₀W₀_levels_[binding_eV,kinetic_eV,electrons,make-up]": [[9.5, 29.6, 2, "96% C 2p"], [9.5, 37.3, 2, "65% C 2p"], [9.8, 29.6, 2, "95% C 2p"], [11.3, 22.6, 4, "96% Cl 3p"], [11.5, 22.1, 4, "88% Cl 3p"], [11.9, 25.1, 2, "86% Cl 3p"], [12.3, 23.9, 2, "86% Cl 3p"], [12.7, 37.8, 2, "68% C 2p, 29% H 1s"], [13.0, 24.9, 2, "93% C 2p"], [13.8, 35.8, 2, "69% C 2p, 24% H 1s"], [14.9, 33.3, 2, "70% C 2p, 25% H 1s"], [15.3, 39.4, 2, "92% C 2p"], [16.0, 34.6, 2, "47% C 2p, 34% H 1s"], [17.6, 27.5, 2, "60% C 2p, 26% H 1s"], [19.6, 39.7, 2, "55% C 2p, 29% C 2s"], [20.1, 39.0, 2, "49% C 2p, 30% C 2s"], [23.6, 16.5, 4, "87% Cl 3s"], [23.8, 42.6, 4, "57% C 2s, 27% C 2p"], [26.6, 39.8, 2, "71% C 2s"], [33.2, 35.5, 6, "96% Y 4p"], [54.8, 24.5, 2, "97% Y 4s", "DFT's"], [280.1, 435.4, 12, "99% C 1s", "DFT's"]], "BEB_cross_section_Å²": {"10 eV": 0.169, "12 eV": 1.34, "15 eV": 4.9, "20 eV": 10.7, "30 eV": 18.4, "50 eV": 24.3, "70 eV": 25.3, "100 eV": 24.3, "200 eV": 18.8, "500 eV": 10.9, "1000 eV": 6.55}, "its_peak": {"eV": 69, "Å²": 25.3}, "BEB_rate_coefficient_for_Maxwellian_electrons_m³_per_s": {"kT = 2 eV": 7.9e-16, "kT = 3 eV": 6.3e-15, "kT = 5 eV": 3.9e-14, "kT = 10 eV": 1.9e-13}, "agreement": "Its first level, at 9.50 eV, is 2% above ωB97M-V's vertical ionisation energy. Its peak is 12% above that on Hartree–Fock's levels, and its rate at kT = 3 eV is 17% above theirs."}, "in_ωB97M-V": {"dipole_moment_D": 3.54, "mean_polarisability_Å³": 20.3}, "atoms_in_ωB97X-D3(BJ)_Å": "Y 0.000 0.000 0.000; C -2.610 0.075 0.446; C -3.982 0.170 0.721; C -4.809 -0.860 0.290; C -4.264 -1.956 -0.398; C -2.897 -2.022 -0.656; C -2.023 -1.000 -0.238; H -2.004 0.941 0.820; H -4.392 1.029 1.259; H -5.884 -0.817 0.487; H -4.922 -2.763 -0.732; H -2.503 -2.889 -1.196; Cl 1.403 -0.710 1.883; Cl 0.800 1.397 -1.851", "run_times": ["ωB97X-D3(BJ) relaxations of a neutral species, with its vibrations, and its single points in four functionals and with spin–orbit coupling, and its ions at that structure, its Hartree–Fock orbitals and its dipole in small fields, in PySCF (14 atoms): 866 s on 8 vCPUs (AMD EPYC).", "ωB97X-D3(BJ) single points of a neutral and its cation, with the neutral's Hartree–Fock orbitals and G0W0 levels, in PySCF (14 atoms): 247 s on 8 vCPUs (Intel Xeon)."]}